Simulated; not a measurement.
{"formula": "MoRu3", "space_group": "P6_3/mmc", "property": "surface energy and work function", "of": {"face": "(1 0 -1 0)", "termination": "2 Ru, with MoRu at 0.79 Å beneath it as cut"}, "method": {"name": "r²SCAN on a slab", "program": "dft", "known_error": "In our r²SCAN tests, work functions were 0.2 eV too low on average and up to 0.7 (37 faces of 16 crystals), and five elements' mean surface energies within 21% of measurement; compounds' are untested."}, "notes": ["The surface stress is rough: in our test on one face of a metal, it went from 0.8 to 1.9 N/m with the mesh and the thickness.", "The cut breaks 33.9 Ru–Ru (2.68 to 2.73 Å) and 16.9 Mo–Ru (2.73 Å) bonds per nm², for the two new faces together.", "The slab is bare and stoichiometric. A learned potential (PET-OMat) chose its cut and starting positions, from which r²SCAN relaxed it. A reconstruction may have been missed, and no other thickness was tried."], "structure": {"cell": {"a": 5.462, "c": 4.325}, "sites": [["Mo", "2c", "1/3", "2/3", 0.25], ["Ru", "6h", 0.8333, 0.6666, 0.25]], "relaxed_in": "r²SCAN", "starting_structure": "a calculated one from the Materials Project", "slab": {"atoms": 24, "thickness_A": 14.2, "surface_cell": {"a": 4.33, "b": 5.46, "gamma": 90.0}}}, "values": {"surface_energy_J_per_m2": 2.73, "work_function_eV": 4.73, "tensile_surface_stress_averaged_over_directions_N_per_m": 2.9, "outer_atoms_move_out_from_slab_middle_A": {"Ru": -0.1}}, "ground_state": {"method": "r²SCAN", "program": "dft", "energy_above_hull_meV_per_atom": 0, "magnetic_order": "none"}, "run_times": {"this_property": ["The learned potential PET-OMat, first guess at the structure, which DFT may not use (8 atoms): 7 s on 4 vCPUs (Intel Xeon).", "The learned potential PET-OMat, screening and relaxations of candidate slabs, 3 runs (at most 112 atoms): from 26 s (1 face) to 71 s (12 faces) on 16 vCPUs (Intel Xeon), summing to 2.1 min.", "r²SCAN relaxation in a fixed cell, 2 runs (24 atoms, cell with vacuum): 53 s (63 k-points, 5 steps) and 2.7 min (49 k-points, 7 steps) on 4 vCPUs.", "r²SCAN relaxation in a fixed cell, 2 runs (32 atoms, 49 k-points, cell with vacuum): 40 s (6 steps) and 48 s (7 steps) on 16 vCPUs (AMD EPYC).", "r²SCAN single point, 5 runs: from 7 s (8 atoms, 1,500 k-points) to 2.1 min (24 atoms, 130 k-points, cell with vacuum) on 4 vCPUs, summing to 4.3 min.", "r²SCAN single point, 2 runs (32 atoms, 100 k-points, cell with vacuum): 35 to 49 s each on 16 vCPUs (AMD EPYC).", "Together these used 1.9 vCPU-hours.", "These runs were for 4 cuts of its faces together."]}}